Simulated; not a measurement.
{"formula": "ZrCoSn", "space_group": "F-43m", "property": "magnetic ground state among collinear orders", "method": {"name": "r²SCAN", "program": "dft", "known_error": "On metals of V to Ni other than oxides and halides in our tests, it told rightly whether a magnet has a net moment or is an antiferromagnet in 82 of 96, made strong magnets' net moments 14% too large on average, and gave moments to 13 of 22 that have no magnetic order. Its competing phases and elements may have used any of our builds. Put on one zero, their energies agreed within 0.13 meV per atom in nine of ten, but about one magnetic run in fifty ended in another state."}, "notes": ["The moments are spins alone, and a site's is that within a sphere whose radius is about 0.4 of its atom's shortest bond.", "The values with spin–orbit coupling rest on a further run, with no atom moved and the spins started along c. All the others leave it out.", "r²SCAN puts the magnetic metals Cr, Fe and Co too low in energy beside many of their compounds, so one that has been made can seem unstable, most of all where that element is among its competing phases.", "Plain r²SCAN's moments in the antiferromagnetic metals that we tested were about right where the measured ones are large, but 1 to 2 μB too high where those are about 2 μB or less. Plain r²SCAN also gives moments, small or large, to many metals that have no magnetic order."], "caution": "Some of these results are doubtful; see the notes after them.", "values": {"magnetic_order": "antiferromagnetic", "kind_of_order_is_decided_in_this_method": true, "net_moment_μB_per_formula_unit": 0.0, "site_moments_μB": {"Co": [1.22, -1.22]}, "with_spin_orbit": {"sizes_of_spin_moments_μB": {"Co": 1.21}}, "without_it_on_the_same_k_points": {"sizes_of_spin_moments_μB": {"Co": 1.21}}, "list_of_orders": [{"order": "the ground state's order (spins opposed in 2/3 of the Co–Co pairs at 4.35 Å and none at 6.16 Å)", "energy_meV_per_magnetic_atom": -24}, {"order": "spins opposed in 2/3 of the Co–Co pairs at 4.35 Å and 1/3 at 6.16 Å", "energy_meV_per_magnetic_atom": -18.4}, {"order": "parallel spins", "energy_meV_per_magnetic_atom": 0}, {"order": "spins opposed in half of the Co–Co pairs at 4.35 Å and all at 6.16 Å", "energy_meV_per_magnetic_atom": 35}]}, "structure": {"cell": {"a": 6.157}, "sites": [["Zr", "4a", 0, 0, 0], ["Co", "4c", 0.25, 0.25, 0.25], ["Sn", "4b", 0.5, 0.5, 0.5]], "relaxed_in": "r²SCAN", "starting_structure": "a calculated one from the Alexandria database"}, "ground_state": {"method": "r²SCAN", "program": "dft", "energy_above_hull_meV_per_atom": 38}, "notes_on_the_results": {"notes": ["By their coarse meshes of k-points, the list's energies can be several meV off.", "Another structure of this formula, a measured one (COD 1525309) in space group P-62m, lies 17 meV per atom below the crystal.", "Spins are opposed in 2/3 of the Co–Co pairs at 4.35 Å and in none at 6.16 Å. The spins form alternating (100) layers, 3.1 Å apart.", "This is the lowest state found from five collinear starts. The list's distances and energies, per Co, are from rougher runs with fewer k-points, on the structure relaxed from parallel spins. With the two compared states relaxed and with the full k-points, this state lies 24 meV per Co below parallel spins. The list leaves out the state without moments, which lies at +148.", "In its magnetic order, a distortion strains the crystal by up to 0.2%, which is averaged out in the structure that is given."]}}